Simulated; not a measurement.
{"material": "amorphous Sn₆₉Ga₃₁ oxide", "nominal_atomic_percent": {"Ga": 10.9, "O": 64.85, "Sn": 24.25}, "how_its_cells_were_made": "The learned potential PET-MAD-S 1.6 cooled 6 melts of about 99 atoms (starting temperature 3200 to 3700 K) at 71 to 82 K/ps, with its pressure corrected to DFT's, to 45% of their starting temperature, and then to 300 K in a few ps. VASP, in r²SCAN+rVV10 without spin, then relaxed each glass's atoms and volume at 0 K. Springs kept the hot anions from pairing. So fast a quench leaves more disorder than a real glass has, and the composition may really crystallise or unmix.", "cell": "Number 5 of 6. One cell's values scatter about the glass's.", "atoms_in_the_cell": {"Ga": 10, "O": 63, "Sn": 24}, "structure": {"method": "A learned potential's quench, last relaxed in r²SCAN+rVV10 by our DFT code.", "cubic_cell_side_angstrom": 10.551, "positions_angstrom": {"Ga": [[8.39, 3.49, 9.95], [7.16, 6.0, 3.16], [3.22, 2.1, 1.48], [7.06, 1.22, 4.41], [7.16, 3.1, 2.13], [10.31, 5.04, 7.76], [9.6, 6.65, 4.8], [3.04, 1.48, 8.66], [4.83, 7.15, 5.28], [0.64, 2.17, 0.0]], "O": [[7.32, 0.14, 8.4], [5.01, 8.2, 8.72], [10.11, 10.24, 3.73], [1.15, 8.82, 1.7], [6.17, 5.22, 8.55], [7.42, 2.64, 8.53], [5.9, 1.81, 2.88], [3.55, 0.13, 7.51], [10.38, 7.6, 9.98], [8.5, 6.99, 2.25], [7.51, 4.42, 6.36], [6.25, 10.48, 5.58], [3.27, 6.73, 6.56], [2.33, 8.5, 9.73], [7.34, 2.24, 0.49], [2.31, 3.0, 7.9], [9.05, 9.15, 0.84], [1.29, 5.64, 8.43], [2.22, 3.22, 0.36], [2.66, 6.15, 1.38], [8.4, 2.34, 3.41], [9.74, 10.14, 9.06], [10.34, 0.75, 0.92], [6.47, 7.08, 6.13], [3.25, 2.12, 5.27], [2.02, 0.99, 2.38], [4.57, 4.34, 6.47], [5.83, 2.42, 5.39], [0.55, 0.96, 6.83], [2.09, 10.2, 4.83], [0.24, 2.62, 4.43], [1.37, 8.7, 7.3], [10.17, 3.52, 6.77], [0.07, 3.11, 1.74], [6.26, 4.37, 3.21], [8.69, 5.22, 4.11], [8.41, 8.09, 4.57], [4.54, 1.16, 0.63], [1.8, 0.79, 9.82], [4.27, 10.49, 3.56], [9.49, 6.26, 6.62], [8.29, 1.78, 5.96], [0.85, 5.47, 3.55], [0.54, 7.71, 4.87], [5.85, 7.28, 3.59], [7.92, 8.09, 7.89], [7.39, 7.26, 10.18], [4.84, 2.23, 8.63], [9.87, 2.53, 9.28], [7.24, 10.18, 3.08], [4.2, 8.89, 1.62], [3.98, 5.6, 4.21], [5.51, 6.06, 1.13], [6.48, 10.07, 0.2], [1.86, 4.65, 5.94], [3.56, 5.8, 9.37], [3.05, 7.81, 3.77], [9.13, 9.93, 6.4], [0.35, 5.39, 0.54], [8.12, 4.56, 0.93], [4.37, 8.83, 6.01], [8.91, 5.2, 9.0], [3.29, 3.49, 2.73]], "Sn": [[8.95, 3.48, 5.12], [6.07, 3.33, 7.24], [4.07, 0.21, 5.52], [7.64, 6.11, 7.5], [9.19, 1.09, 7.72], [0.57, 9.61, 10.47], [4.55, 3.59, 4.32], [2.07, 6.35, 4.83], [8.01, 9.16, 9.65], [0.47, 9.62, 5.83], [3.03, 4.94, 7.62], [1.42, 2.63, 6.06], [3.26, 8.61, 7.8], [1.52, 4.5, 1.95], [10.53, 1.44, 2.81], [8.8, 9.0, 2.77], [7.38, 8.96, 6.15], [5.41, 6.61, 9.8], [6.2, 1.25, 9.73], [4.25, 6.96, 2.34], [9.07, 6.31, 0.4], [2.52, 9.61, 2.89], [1.69, 6.65, 10.16], [5.55, 10.46, 1.99]]}}, "density": {"method": "The volume that VASP's r²SCAN+rVV10 gave after the learned potential's quench.", "known_error": "It was 4% from the measured density (root mean square) in 45 oxide glasses and dense films.", "g_per_cm3": 6.44}, "thermal_conductivity": {"method": "Calculated by the harmonic theory of Allen and Feldman, in r²SCAN+rVV10 without spin, by our plane-wave PAW DFT code. That relaxed the cell's atoms again at its volume, to 0.003 eV/Å, and found its force constants by perturbation theory, at 500 eV and Γ. They were interpolated to 4×4×4 wavevectors, with the long-ranged forces of the Born charges. A mode's diffusivity sums its couplings to the others by the heat flux, and we gave that sum's delta function a Gaussian's standard deviation of 1.1 meV, which is four spacings of the lower half of the modes. The modes have Bose–Einstein statistics, and the structure is frozen at every temperature. Anharmonicity, the long free paths of sound waves, any electrons' heat and a film's interfaces are left out.", "known_error": "It usually reads low, and it failed its check on films. For about 55 bulk oxide glasses at room temperature, it gave a median 0.8 of the measured value, and 0.65 to 1.1 for eight in ten. About a quarter of those were measured as diffusivities, which we multiplied by our own heat capacities. For 19 oxide and nitride films the median was 0.8 too, but that range was 0.5 to 1.6, and it predicted the changes between one laboratory's films no better than assuming none. In–Zn and In–Ga–Zn oxides read 0.45 to 0.75, and no oxide of Hf or Zr could be checked. Other temperatures are nearly unchecked, and the cold values can be much lower still, as Si₃N₄'s was at 100 K.", "at_300_k_w_per_m_k": 0.892, "along_x_y_and_z_at_300_k_w_per_m_k": [0.853, 0.936, 0.888], "by_temperature_w_per_m_k": {"100 K": 0.461, "150 K": 0.628, "200 K": 0.747, "250 K": 0.832, "300 K": 0.892, "400 K": 0.967, "500 K": 1.01, "600 K": 1.03}}, "dielectric_response": {"method": "Perturbation theory in r²SCAN+rVV10 by our DFT code, on a shifted 2×2×2 mesh, with the ions' part from the harmonic modes at Γ. One soft mode can dominate that part in a cell.", "known_error": "These weren't themselves checked against measurements. In 356 oxide cells both constants were a median 2% above those of a method in VASP, whose static constant erred by about 25% against measured oxides. That one was 1.6 to 1.8 times too high for five of nine films with much La or Zr, and only 0.4 to 0.6 of the four highest measured constants, those of Nb₂O₅, SrTa₂O₆, LaLuO₃ and a bismuth borate.", "electronic_dielectric_constant": 4.25, "static_dielectric_constant": 14.7, "mean_born_charges_e": {"Ga": 3.11, "O": -2.08, "Sn": 4.18}}, "run_times": ["r²SCAN+rVV10 relaxation, perturbation theory with a field and Allen–Feldman sums in our DFT code (97 atoms): 554 s on 16 vCPUs (AMD EPYC)."]}